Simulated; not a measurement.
{"formula": "BP", "space_group": "P6_3mc", "property": "surface energy and band edges", "of": {"face": "(0 0 0 1)", "terminations": ["P, with B at 0.67 Å beneath it as cut", "B, with P at 0.67 Å beneath it as cut"]}, "method": {"name": "r²SCAN on a slab", "program": "dft"}, "notes": ["The cut breaks 11.3 B–P (1.98 Å) bonds per nm², for the two new faces together.", "The slab's two sides differ, so its energy and stress are their means, and any pair of numbers is in the order of the terminations.", "The slab is bare and stoichiometric. A learned potential (PET-OMat) chose its cut.", "The remaining notes are on the crystal's structure and ground state.", "A real form can lie above another if it is made at high pressure or temperature. DFT can also misrank two forms, as r²SCAN puts rutile above anatase, and hcp Co above bcc.", "The gap in r²SCAN is typically 20 to 30% too narrow, by our tests."], "caution": "Some of these results are doubtful; see the notes after them.", "structure": {"cell": {"a": 3.191, "c": 5.295}, "sites": [["B", "2b", "1/3", "2/3", 0], ["P", "2b", "1/3", "2/3", 0.3742]], "relaxed_in": "r²SCAN", "starting_structure": "a calculated one from the Materials Project", "slab": {"atoms": 16, "thickness_A": 21.2, "surface_cell": {"a": 3.19, "b": 3.19, "gamma": 120.0}}}, "values": {"mean_surface_energy_J_per_m2": null, "ionisation_energy_eV": null, "electron_affinity_eV": null}, "ground_state": {"method": "r²SCAN", "program": "dft", "energy_above_hull_meV_per_atom": 14, "magnetic_order": "none"}, "notes_on_the_results": {"notes": ["As cut, the slab has an electric field inside, from a polar cut or from charge that passes between its sides, and it wasn't relaxed. Another termination of this face needn't have one. Such a field tilts a slab's levels, and makes its energy depend on its thickness. So its figures are unreliable, and none is given as a value.", "The remaining notes are on the crystal's structure and ground state.", "The crystal lies 14 meV per atom above another structure of this formula, a measured one (COD 9008835) in space group F-43m."], "on_the_method": {"known_error": "None applies, since it gives no value."}}, "run_times": {"this_property": ["The learned potential PET-OMat, first guess at the structure, which DFT may not use (4 atoms): 10 s on 4 vCPUs (Intel Xeon).", "The learned potential PET-OMat, screening and relaxations of candidate slabs, 4 runs (at most 128 atoms): from 20 s (1 face) to 2.8 min (12 faces) on 16 vCPUs (AMD EPYC), summing to 4.7 min.", "r²SCAN relaxation in a fixed cell, 2 runs (cell with vacuum): 22 s (28 atoms, 12 k-points, 5 steps) and 37 s (24 atoms, 24 k-points, 7 steps) on 4 vCPUs (Intel Xeon Platinum 8488C).", "r²SCAN relaxation in a fixed cell, 2 runs (cell with vacuum): 12 s (44 atoms, 12 k-points, 3 steps) and 17 s (32 atoms, 35 k-points, 4 steps) on 16 vCPUs.", "r²SCAN single point, 12 runs: from 5 s (4 atoms, 245 k-points) to 43 s (44 atoms, 16 k-points, cell with vacuum) on 4 vCPUs, summing to 3.3 min.", "r²SCAN single point, 4 runs: from 17 s (32 atoms, 54 k-points, cell with vacuum) to 74 s (80 atoms, 72 k-points, cell with vacuum) on 16 vCPUs (AMD EPYC), summing to 2.1 min.", "r²SCAN single point with band energies, 2 runs (cell with vacuum): 29 s (32 atoms, 54 k-points, bands at 37 k-points) and 37 s (44 atoms, 16 k-points, bands at 28 k-points) on 16 vCPUs (AMD EPYC).", "r²SCAN single point with band energies, 2 runs (4 atoms, bands at 1 k-point): 4 s (405 k-points) and 4 s (196 k-points) on 4 vCPUs (AMD EPYC).", "HSE06 single point with band energies (4 atoms, 405 k-points, bands at 1 k-point): 7 s on 16 vCPUs (Intel Xeon).", "HSE06 single point, 2 runs (cell with vacuum): 55 s (28 atoms, 9 k-points) and 1.7 min (24 atoms, 24 k-points) on 16 vCPUs.", "Together these used 3.3 vCPU-hours.", "These runs were for 4 cuts of its faces together."]}}